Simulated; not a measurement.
{"film": "Rh", "face": "Rh(111)", "precursor": "Rh(CH2CHCHCH2)Cp", "co_reactants": ["HI", "H2"], "abbreviations": {"CpH": "cyclopentadiene, C5H6", "Cp": "cyclopentadienyl, C5H5"}, "about": "A calculated cycle of thermal atomic layer deposition (ALD), in growth on one face of the film itself, so it says nothing of nucleation on another material. Its values are calculated, and use a measurement only where they say so. The precursor and the process may never have been tried, and volatility wasn't calculated. * marks an adsorbed species, (g) a gas and (s) a solid. Formulas show which atoms are joined, and no multiple bonds.", "caveat": "In rev-vdW-DF2's tests of this slab with Cl, CO and an adatom, a finer k-mesh than the energies' moved an energy of adsorption by up to 0.01 eV (0.6%), a wider cell (where the site was the same) by 0.04 eV (2.1%), and more held layers by 0.06 eV (3.0%), where the percentages are of those energies' mean size. The clean slab has no moment in rev-vdW-DF2, but r²SCAN+rVV10 has a magnetic state that is 3 meV an atom lower, which isn't used.", "series": ["Thermal ALD on Rh(111) with HI and then H2, in which the metal's precursor changes", "Thermal ALD on Rh(111) from Rh(CH2CHCHCH2)Cp, in which the co-reactant changes", "Thermal ALD from Rh(CH2CHCHCH2)Cp and HI and then H2, in which the film or its face changes"], "conditions": "Rh(CH2CHCHCH2)Cp at 10 Pa for 2 s, then HI at 100 Pa for 10 s, then H2 at 100 Pa for 10 s, each followed by 5 s in vacuum.", "method": {"slab": "The slab was cut from the crystal at rev-vdW-DF2's lattice (a = 3.811 Å), and is 6.6 Å thick, with its lowest 50% of atoms held.", "dft": "Plane-wave PAW DFT in our DFT code. Each adsorbed fragment and each step was calculated alone on a slab about 11 to 14 Å wide. Learned potentials proposed poses and paths, and rev-vdW-DF2 gave the structures and the adsorbates' harmonic vibrations. r²SCAN+rVV10, optB88-vdW and RPBE are single points on those. optB88-vdW is close kin to rev-vdW-DF2, so their agreement shows little. RPBE has no dispersion, and can leave a molecule unbound on those structures, which acts as a false barrier to its landing, so its kinetics means little for bulky precursors.", "network": "The steps were listed by rule: the loss of each ligand, the scissions of small fragments, chosen transfers of H and of ligands, and the ways to volatile products. A step outside that list may be faster. A metal complex or silane that any of our cycles doses is taken only in the pose in which it lands, even where a step makes it on the face. Some have a form that is lower by 0.2 to about 2 eV, so such a step can be far too slow. A larger ligand breaks down only by the one or two routes that a rough search with the learned potential PET-MAD found easiest, and takes H in one order. That choice matters: for one Ru precursor, adding other cycles' carbon fragments cut the growth 7 to 600 times, and the precursor's own deposition thousands of times.", "rates": "Harmonic transition-state theory, on the adsorbates' own modes less a saddle's lowest, with those under 50 cm⁻¹ raised to that, and ideal gases with their full entropy. There's no tunnelling, and equivalent paths count once. Diffusion and a molecule's landing in its adsorbed state are assumed to have no barrier. An atom joins or leaves a solid, with no barrier, as a bare adatom. On a flat face a lone one usually lies well above the solid, so the last ligand may leave more easily at a real step or island. A metal atom can also do so with one of the face's O, as at a kink, and in a further run with one halogen. Either can give etching, which may or may not be real. Where DFT's layers of a compound film's own elements, or of Al or Zn, gather into islands, atoms also pass straight between those and the solids, which can speed etching as well as growth, though a step's values are a lone adatom's. Other atoms first have to leave theirs.", "simulation": "Our own mean-field rate equations, with 15 sites a nm² and nothing fitted to measurements, ran from the clean face for up to 100 cycles. Residues can go on building up for thousands, so even a growth that isn't marked as still changing may later fall, or stop. By-products never return, one with a metal, Si or B but no C or H leaves no faster than its vapour pressure in that functional allows (where it isn't also a reactant, and the calculated solids and 100 Pa of O2 can make it up; RPBE's is often many powers of ten above the others', and can give false etching), and the face keeps its structure. In a cycle, residues stay on top and block the face, and a solid that their chemical potentials favour is only noted. The precursor was also run by itself, on the steps that all its cycles on this face share, and once more with its metal's carbides, nitrides, oxides and phosphides free to grow and one atomic layer of the film within reach. Any carbon of its own can also become graphite, with no barrier, in a third such run, and in no other. In those three its own O, and its N except on a nitride, are crowded as its other fragments are. No other solid has a surface of its own, so the model can miss the growth of an oxide that ends a real window. The cycles ended sooner only where they repeated exactly, or were very slow to integrate. Any others are marked as still changing if their deposit varied by over 5% plus 0.005 atoms a nm² in the last 30, unless they swing. A swing's mean can depend on the time steps. Bare foreign adatoms that are under 1e-20 a site name no solid, unless the face also holds islands of them, or bare carbon chains.", "crowding": "A fragment's binding weakens as in DFT's layers of it, or of one with the same two or more atoms other than H, and steeply beyond the densest, which a small cell can make too sharp for a large ligand. Any other, and NH3, is raised by the layer's spreading pressure times its van der Waals footprint, and if it's volatile by at most its binding. Any attraction in DFT's layers is left out, unless single atoms gather into islands. A gas with a calculated vapour pressure counts as volatile above 1e-4 Pa, a sharp switch that can itself start or stop the growth. Only this cycle's own layers lend their curves, so another cycle on this face may crowd the same fragment differently. A molecule that may lie on top of the layer takes almost no room, so one that evaporates slowly can pile up past a layer. A metal complex's saddle is raised as its reactants are, and any other by the mean of its two sides. There are no hydrogen bonds between unlike species, so NH3 and H2O are hindered too much. In 5678 of our rev-vdW-DF2 calculations of a fragment or a saddle in a layer of another, made after this rule was chosen, the mean rise was 0.52 eV, and 0.80 eV by this rule, whose mean error was 0.50 eV (77% of the rises' mean size). 40% of those layers were of O, CO, Cl or F, and 75% on pure metals. A full layer can jam, since a step's products need their whole size in it, which can give a false lack of growth. Growth can be very sensitive to those sizes: making one residue 7% smaller cut one cycle's a hundredfold, and giving fragments that differ only in H their own sizes, in place of one, moved some onsets by over 200 K, in several functionals alike. The model also assumes that H crowds only H, that bare metal atoms crowd only each other, that a co-reactant's own O, N, halogen, Si, B, Al or Zn species crowd only each other (but for O beside a halide or oxide precursor), and that all the rest crowd each other. In DFT's layers those groups do crowd each other. The assumption stands in for a real layer's defects and for reactions on top of it, so the groups' amounts can add up to more than a real face holds. One further run has a single group. Where a layer was calculated in two cells, and its lone fragment binds more strongly in the wider one than in the narrower, that gain counts as part of the crowding here, also for the fragments that take its curve, and so isn't in the printed steps."}, "checks_against_measurements": ["This model missed our pass mark against published processes (70% of each outcome right, and temperatures within 50 K, better than guessing their median and 75% in order). So did an earlier version, whose cases guided its changes. It ran at its own doses, on flat faces, and is fitted to no case, but wasn't built blind to any. Growth counted, self-limited or not, at any temperature that the paper tried, unless one foreign solid stayed favoured. The figures are rev-vdW-DF2's. Its new cases are too few for a pass. Of 6 processes that grew the metal, it grew it in 3, but all of those are just old cases with one more dose. In 6 that grew an oxide or a nitride, it grew no metal, but nothing else either. For 7 precursors, its temperatures of decomposition were a mean 219 K from the published ones (42% of the absolute temperature; +162 K with its sign), or 120 K (23%; +40 K) if their carbon can become graphite, against 85 K for guessing their median. Many of the published ones are only upper bounds, and one is disputed. On the old cases, which are no test of the changes, it grew the metal in 19 of the 24 that did (RPBE in 4, and rev-vdW-DF2 in 2 if every adsorbate crowds every other), and wrongly in 3 of the 11 that didn't. It was off by 78 K (16%; +58 K) in 18 lowest reported temperatures of growth, against 47 K for guessing, and by 267 K (50%; +255 K) in 8 of decomposition, or 126 K (24%; +37 K) with graphite, against 86 K. Temperatures outside 50 to 650 °C count as those ends, and without graphite 9 of the 15 precursors didn't decompose below 650 °C. Most of the processes that grew the metal burn the ligands of Ru, Rh or Ir, and none confirms the model's growth from a chloride, or of a silicide or an aluminide.", "Against the tabulated enthalpies of 26 whole reactions of 12 precursors (halides, carbonyls and RuO₄), for each molecule of precursor, the mean absolute error was 1.57 eV (47% of the mean size) in rev-vdW-DF2, 1.59 (47%) in r²SCAN+rVV10, 1.94 (57%) in optB88-vdW and 1.76 (52%) in RPBE. Every one was too far uphill in every method, so the methods' spread doesn't show this error. VASP repeated three of them in all but RPBE, and was a further 0.05 to 0.36 eV uphill (2% to 13% of the error). In rev-vdW-DF2, 93 differences between them of over 0.3 eV (5.1 on average) were 15% off, and 95% had the right sign. So rev-vdW-DF2 missed our pass mark (0.5 eV and 15%). For 3 that burn two precursors' ligands, the mean absolute error was 5.53 eV (8.9% of the mean size) in rev-vdW-DF2, 4.46 (7.1%) in r²SCAN+rVV10, 5.67 (9.1%) in optB88-vdW and 4.88 (7.8%) in RPBE. So rev-vdW-DF2 missed our pass mark (the same).", "Against 15 barriers of small molecules on Ru, Rh, Ir and NiAl, derived from measurements (three are those of functionals that match molecular beams, one of them RPBE), the mean absolute error was 0.41 eV (46% of the mean size) in rev-vdW-DF2, 0.50 (55%) in r²SCAN+rVV10, 0.35 (39%) in optB88-vdW and 0.16 (18%) in RPBE. On average rev-vdW-DF2 put the 7 from the gas 0.56 eV (77%) too low, the 5 splittings on the surface 0.29 eV (31%) too low and the 3 recombinations 0.28 eV (22%) too high. In rev-vdW-DF2, 29 differences between them of over 0.2 eV (0.87 on average) were 58% off, and 86% had the right sign. So rev-vdW-DF2 missed our pass mark (0.2 eV and 25%, with differences under 50% off and 85% right in sign). RPBE met it. Trends between faces are barely tested. No measured case had a halogen, a precursor or a large ligand, or was on Mo or a silicide.", "Against 9 binding energies of H, O and small molecules on Ru, Rh and Ir, derived from measurements, the mean absolute error was 0.33 eV (29% of the mean size) in rev-vdW-DF2, 0.49 (43%) in r²SCAN+rVV10, 0.33 (29%) in optB88-vdW and 0.29 (25%) in RPBE. In rev-vdW-DF2, all of them were too strong. RPBE's error is mostly that of NH₃ and two alkanes, which it binds too weakly or not at all. In rev-vdW-DF2, 7 differences between them of over 0.2 eV (0.61 on average) were 25% off, and 100% had the right sign. So rev-vdW-DF2 missed our pass mark (0.2 eV and 25%, with differences under 50% off and 85% right in sign). Trends between faces are barely tested. No measured case had a halogen, a precursor or a large ligand, or was on Mo or a compound."], "this_network": {"fragments": 67, "steps": {"with a saddle": 86, "with no saddle on their lowest proposed path": 1, "with an estimated top": 1, "dropped, since a fragment of theirs falls apart by itself": 1}, "layers": 10}, "how_steps_are_given": "Each functional's list is the reaction energy and the barrier (electronic, in eV), and log10 of the rate constant per second at 200, 300 and 400 °C. All are for the bare face, and count from reactants that lie apart, so crowding changes them. A rate is the constant times each reactant's coverage, and a landing's is for one site at its dose's pressure. The bonds and the prefactor are rev-vdW-DF2's, and the prefactor goes with the electronic barrier at 300 °C. The lists of fastest steps rank only scissions, chosen transfers and desorption, and not additions or most other reverse steps, which may be faster.", "cycle": {"simulation": "rev-vdW-DF2's at 350 °C", "outcome": "self-limited growth", "its last cycle's balance for each Rh atom, to two figures, without traces but with side reactions, which an endless supply of gas can make huge": "Rh(CH2CHCHCH2)Cp(g) + 23000 HI(g) → Rh(s) + 0.13 CpH(g) + 0.13 C2H4(g) + 0.086 C2H2(g) + 11000 H2(g) + 11000 I2(g) + 7.8 CH4(g) + 1.7 I(g)", "doubt": "For its gases to leave at 350 °C, the model's crowding has to weaken their binding: I2's by at least 2.4 eV and I's by at least 1.5 eV. On a real face they may stay, or react in another way.", "route": "One closed route along that cycle's net flows, for one unit of Rh. Others run beside it, so its net reaction needn't be the balance. On balance this route takes up no HI.", "net": {"reaction": "Rh(CH2CHCHCH2)Cp(g) + 25/2 H2(g) → Rh(s) + 9 CH4(g)", "electronic energy, and free energy at 200, 300 and 400 °C with each gas at 1 bar, in eV": {"rev-vdW-DF2": [-10.9, -6.87, -6.43, -5.95], "r²SCAN+rVV10": [-12.12, -8.1, -7.65, -7.17], "optB88-vdW": [-10.9, -6.88, -6.43, -5.95], "RPBE": [-11.78, -7.75, -7.31, -6.83]}, "agreement": "The functionals agree on the sign at 300 °C, where they differ by up to 1.22 eV, or 18% of its mean size.", "by_other_methods": {"about": "Enthalpy at 298 K, partly from measurement. The gases and the solid's free atoms are in each method, in Gaussians, with rev-vdW-DF2's vibrations. The atoms condense by their elements' measured enthalpies of sublimation (CRC Handbook, 2000), and a compound forms from its elements in rev-vdW-DF2. It has no spin–orbit coupling, whose lowering of a heavy atom would put deposition further downhill. No rate or simulation uses it. Against the tabulated enthalpies of 12 reductions of gaseous halides and oxides by H₂, the mean absolute error was 0.46 eV (20% of the mean size) in ωB97M-V, 0.55 (23%) in ωB97M(2) and 0.35 (15%) in CCSD(T). So ωB97M-V missed our pass mark (0.5 eV and 15%). On the 26 reactions by which the slabs' methods were checked, the mean absolute error was 0.72 eV (21% of the mean size) in ωB97M-V, 0.85 (25%) in ωB97M(2) and 0.32 (9.4%) in CCSD(T). On the 3 that burn ligands, the mean absolute error was 1.68 eV (2.7% of the mean size) in ωB97M-V, 1.68 (2.7%) in ωB97M(2) and 0.32 (2.1%) in CCSD(T) (on the 1 that gave a value). No scored case had Rh or Ir.", "enthalpy_at_25_°C_eV": {"CCSD(T)": -9.66, "ωB97M-V": -10.45, "ωB97M(2)": -9.74}}}, "doses": [{"dose": "Rh(CH2CHCHCH2)Cp", "sum": "Rh(CH2CHCHCH2)Cp(g) → Rh(s) + CCHCHCHC* + CCHCHC* + 3 H2(g)", "steps": [{"step": "Rh(CH2CHCHCH2)Cp(g) → Rh(CH2CHCHCH2)(Cp)*", "rev-vdW-DF2": [-2.83, 0.0, 3.7, 3.7, 3.7], "r²SCAN+rVV10": [-3.29, 0.0, 3.7, 3.7, 3.7], "optB88-vdW": [-2.8, 0.0, 3.7, 3.7, 3.7], "RPBE": [-0.57, 0.0, 3.7, 3.7, 3.5]}, {"step": "Rh(CH2CHCHCH2)(Cp)* → Rh(CH2CHCHCH2)* + (Cp)*", "rev-vdW-DF2": [-0.59, 0.0, 12.3, 12.3, 12.3], "r²SCAN+rVV10": [-0.69, 0.0, 12.3, 12.3, 12.3], "optB88-vdW": [-0.6, 0.0, 12.5, 12.5, 12.4], "RPBE": [-0.5, 0.0, 12.6, 12.6, 12.5], "bonds_at_the_saddle": "Rh–C 2.68 Å", "log10_prefactor": 12.3}, {"step": "(Cp)* → CHCHCHCHCH*", "rev-vdW-DF2": [0.36, 1.14, 1.6, 3.6, 5.0], "r²SCAN+rVV10": [0.31, 1.17, 1.3, 3.3, 4.8], "optB88-vdW": [0.44, 1.2, 0.9, 3.0, 4.5], "RPBE": [0.47, 1.23, 0.6, 2.8, 4.3], "bonds_at_the_saddle": "C–C 1.99 Å", "log10_prefactor": 13.6}, {"step": "Rh(CH2CHCHCH2)* → Rh(CH2CHCHCH)* + H*", "rev-vdW-DF2": [-0.21, 0.44, 9.5, 10.0, 10.4], "r²SCAN+rVV10": [-0.3, 0.39, 10.0, 10.5, 10.8], "optB88-vdW": [-0.1, 0.59, 7.9, 8.7, 9.3], "RPBE": [0.11, 0.63, 7.4, 8.3, 8.9], "bonds_at_the_saddle": "C–H 1.60 Å", "log10_prefactor": 13.9}, {"step": "Rh(CH2CHCHCH)* → Rh* + CH2CHCHCH*", "rev-vdW-DF2": [0.23, 0.53, 7.6, 8.6, 9.2], "r²SCAN+rVV10": [0.28, 0.53, 7.5, 8.5, 9.2], "optB88-vdW": [0.24, 0.55, 7.3, 8.3, 9.0], "RPBE": [0.22, 0.6, 6.8, 7.9, 8.6], "bonds_at_the_saddle": "Rh–C 2.73 Å", "log10_prefactor": 13.2}, {"step": "CHCHCHCHCH* → CHCHCHCHC* + H*", "rev-vdW-DF2": [-0.25, 0.33, 10.6, 11.1, 11.4], "r²SCAN+rVV10": [-0.31, 0.31, 10.8, 11.2, 11.5], "optB88-vdW": [-0.2, 0.38, 10.0, 10.6, 11.0], "RPBE": [-0.22, 0.37, 10.2, 10.7, 11.1], "bonds_at_the_saddle": "C–H 1.57 Å", "log10_prefactor": 13.9}, {"step": "CHCHCHCHC* → CCHCHCHC* + H*", "rev-vdW-DF2": [-0.23, 0.39, 10.6, 11.1, 11.6], "r²SCAN+rVV10": [-0.3, 0.35, 11.0, 11.5, 11.9], "optB88-vdW": [-0.21, 0.42, 10.2, 10.8, 11.3], "RPBE": [-0.27, 0.37, 10.8, 11.3, 11.7], "bonds_at_the_saddle": "C–H 1.50 Å", "log10_prefactor": 14.5}, {"step": "CH2CHCHCH* → CH2CHCHC* + H*", "rev-vdW-DF2": [-0.17, 0.39, 10.1, 10.7, 11.1], "r²SCAN+rVV10": [-0.27, 0.33, 10.7, 11.2, 11.5], "optB88-vdW": [-0.09, 0.47, 9.2, 9.9, 10.4], "RPBE": [-0.13, 0.43, 9.6, 10.2, 10.7], "bonds_at_the_saddle": "C–H 1.56 Å", "log10_prefactor": 14.1}, {"step": "CH2CHCHC* → CHCHCHC* + H*", "rev-vdW-DF2": [-0.03, 0.61, 7.8, 8.7, 9.3], "r²SCAN+rVV10": [-0.11, 0.59, 8.1, 8.9, 9.5], "optB88-vdW": [0.13, 0.73, 6.5, 7.6, 8.4], "RPBE": [0.15, 0.76, 6.3, 7.4, 8.2], "bonds_at_the_saddle": "C–H 1.62 Å", "log10_prefactor": 14.1}, {"step": "CHCHCHC* → CCHCHC* + H*", "rev-vdW-DF2": [-0.25, 0.33, 10.8, 11.2, 11.5], "r²SCAN+rVV10": [-0.31, 0.3, 11.0, 11.4, 11.7], "optB88-vdW": [-0.21, 0.38, 10.2, 10.7, 11.1], "RPBE": [-0.23, 0.36, 10.4, 10.9, 11.3], "bonds_at_the_saddle": "C–H 1.57 Å", "log10_prefactor": 14.1}, {"step": "2 H* → H2*, with no saddle by assumption", "times": "3", "note": "Many starts of H2* fell apart as they relaxed on the learned potential PET-MAD, so the simulation lets it split and rejoin with no saddle, beside any path that has one. DFT didn't test that.", "reaction_energy_eV": {"rev-vdW-DF2": 0.57, "r²SCAN+rVV10": 0.62, "optB88-vdW": 0.53, "RPBE": 0.53}}, {"step": "H2* → H2(g)", "times": "3", "rev-vdW-DF2": [0.47, 0.47, 9.4, 10.2, 10.7], "r²SCAN+rVV10": [0.65, 0.65, 7.4, 8.6, 9.3], "optB88-vdW": [0.39, 0.39, 10.3, 10.9, 11.3], "RPBE": [0.22, 0.22, 12.0, 12.3, 12.6], "log10_prefactor": 14.3}, {"step": "Rh* → Rh(s)", "reaction_energy_eV": {"rev-vdW-DF2": -1.55, "r²SCAN+rVV10": -1.62, "optB88-vdW": -1.47, "RPBE": -1.36}}]}, {"dose": "H2", "sum": "CCHCHCHC* + CCHCHC* + 31/2 H2(g) → 9 CH4(g)", "steps": [{"step": "H2(g) → H2*", "times": "31/2", "rev-vdW-DF2": [-0.47, 0.0, 5.8, 5.7, 5.7], "r²SCAN+rVV10": [-0.65, 0.0, 5.8, 5.7, 5.7], "optB88-vdW": [-0.39, 0.0, 5.8, 5.7, 5.7], "RPBE": [-0.22, 0.0, 5.8, 5.7, 5.7]}, {"step": "H2* → 2 H*", "times": "31/2", "rev-vdW-DF2": [-0.57, 0.02, 13.0, 13.1, 13.1], "r²SCAN+rVV10": [-0.62, 0.01, 13.0, 13.1, 13.1], "optB88-vdW": [-0.53, 0.04, 13.0, 13.1, 13.1], "RPBE": [-0.53, 0.03, 13.0, 13.1, 13.1], "bonds_at_the_saddle": "H–H 1.17 Å", "log10_prefactor": 13.3}, {"step": "CCHCHCHC* + H* → CHCHCHCHC*", "rev-vdW-DF2": [0.23, 0.62, 6.4, 7.6, 8.4], "r²SCAN+rVV10": [0.3, 0.65, 6.1, 7.3, 8.2], "optB88-vdW": [0.21, 0.63, 6.3, 7.5, 8.3], "RPBE": [0.27, 0.64, 6.2, 7.4, 8.3], "bonds_at_the_saddle": "C–H 1.50 Å", "log10_prefactor": 13.0}, {"step": "CHCHCHCHC* → CHCHCHC* + CH*", "rev-vdW-DF2": [0.06, 1.15, 1.6, 3.7, 5.1], "r²SCAN+rVV10": [-0.03, 1.19, 1.2, 3.3, 4.8], "optB88-vdW": [0.15, 1.14, 1.7, 3.7, 5.2], "RPBE": [0.12, 1.09, 2.3, 4.2, 5.6], "bonds_at_the_saddle": "C–C 1.96 Å", "log10_prefactor": 13.8}, {"step": "CCHCHC* + H* → CHCHCHC*", "rev-vdW-DF2": [0.25, 0.58, 7.1, 8.2, 9.0], "r²SCAN+rVV10": [0.31, 0.62, 6.7, 7.8, 8.7], "optB88-vdW": [0.21, 0.58, 7.0, 8.1, 8.9], "RPBE": [0.23, 0.59, 7.0, 8.1, 8.9], "bonds_at_the_saddle": "C–H 1.57 Å", "log10_prefactor": 13.3}, {"step": "CHCHCHC* → CHCHC* + CH*", "times": "2", "rev-vdW-DF2": [0.0, 0.92, 3.6, 5.3, 6.4], "r²SCAN+rVV10": [-0.09, 0.96, 3.2, 4.9, 6.1], "optB88-vdW": [0.0, 0.94, 3.4, 5.1, 6.3], "RPBE": [-0.01, 0.94, 3.5, 5.1, 6.3], "bonds_at_the_saddle": "C–C 1.94 Å", "log10_prefactor": 13.4}, {"step": "CHCHC* → CHC* + CH*", "times": "2", "rev-vdW-DF2": [-0.07, 1.14, 2.0, 4.1, 5.5], "r²SCAN+rVV10": [-0.16, 1.19, 1.5, 3.6, 5.1], "optB88-vdW": [0.0, 1.17, 1.7, 3.8, 5.2], "RPBE": [-0.01, 1.18, 1.6, 3.7, 5.2], "bonds_at_the_saddle": "C–C 2.00 Å", "log10_prefactor": 14.1}, {"step": "CHC* + H* → C2H2*", "times": "2", "rev-vdW-DF2": [-0.27, 0.7, 6.0, 7.3, 8.3], "r²SCAN+rVV10": [-0.17, 0.75, 5.4, 6.8, 7.8], "optB88-vdW": [-0.4, 0.7, 6.0, 7.3, 8.3], "RPBE": [-0.39, 0.7, 6.0, 7.3, 8.2], "bonds_at_the_saddle": "C–H 1.61 Å", "log10_prefactor": 13.5}, {"step": "C2H2* → 2 CH*", "times": "2", "rev-vdW-DF2": [-0.46, 0.68, 6.0, 7.1, 8.0], "r²SCAN+rVV10": [-0.57, 0.65, 6.3, 7.4, 8.2], "optB88-vdW": [-0.4, 0.73, 5.4, 6.7, 7.6], "RPBE": [-0.4, 0.72, 5.5, 6.8, 7.7], "bonds_at_the_saddle": "C–C 2.31 Å", "log10_prefactor": 13.1}, {"step": "CH* + H* → CH2*", "times": "9", "rev-vdW-DF2": [0.59, 0.64, 6.3, 7.5, 8.4], "r²SCAN+rVV10": [0.65, 0.69, 5.7, 7.1, 8.0], "optB88-vdW": [0.56, 0.64, 6.3, 7.6, 8.4], "RPBE": [0.55, 0.62, 6.6, 7.8, 8.6], "bonds_at_the_saddle": "C–H 1.44 Å", "log10_prefactor": 13.2}, {"step": "CH2* + H* → CH3*", "times": "9", "rev-vdW-DF2": [0.18, 0.59, 6.7, 7.9, 8.7], "r²SCAN+rVV10": [0.23, 0.64, 6.1, 7.4, 8.3], "optB88-vdW": [0.12, 0.58, 6.8, 7.9, 8.8], "RPBE": [0.14, 0.58, 6.8, 7.9, 8.8], "bonds_at_the_saddle": "C–H 1.58 Å", "log10_prefactor": 13.1}, {"step": "CH3* + H* → CH4*", "times": "9", "rev-vdW-DF2": [0.05, 0.67, 6.7, 8.0, 9.0], "r²SCAN+rVV10": [0.22, 0.79, 5.3, 6.9, 8.1], "optB88-vdW": [-0.15, 0.57, 7.7, 8.9, 9.8], "RPBE": [-0.47, 0.44, 9.0, 10.0, 10.7], "bonds_at_the_saddle": "C–H 1.55 Å", "log10_prefactor": 13.9}, {"step": "CH4* → CH4(g)", "times": "9", "rev-vdW-DF2": [0.14, 0.14, 11.2, 11.3, 11.3], "r²SCAN+rVV10": [0.21, 0.21, 10.6, 10.8, 10.9], "optB88-vdW": [0.19, 0.19, 10.8, 10.9, 11.0], "RPBE": [-0.11, 0.0, 13.0, 13.1, 13.1], "log10_prefactor": 12.6}]}]}, "competing_reactions": {"fastest_steps_of_each_reactant_and_ligand": {"Rh(CH2CHCHCH2)(Cp)*": [{"step": "Rh(CH2CHCHCH2)(Cp)* → Rh(CH2CHCHCH2)* + (Cp)*", "values": "as above"}, {"step": "Rh(CH2CHCHCH2)(Cp)* → Rh(cyclo[CCHCHCHCH])(CH2CHCHCH2)* + H*", "rev-vdW-DF2": [-0.86, 0.54, 8.0, 8.8, 9.4], "r²SCAN+rVV10": [-1.03, 0.54, 7.9, 8.8, 9.3], "optB88-vdW": [-0.76, 0.58, 7.6, 8.4, 9.1], "RPBE": [-0.59, 0.69, 6.4, 7.4, 8.2], "bonds_at_the_saddle": "C–H 1.60 Å", "log10_prefactor": 13.5}, {"step": "Rh(CH2CHCHCH2)(Cp)* → Rh(CH2CHCHCH)(Cp)* + H*", "note": "Its top is the highest of several saddles.", "rev-vdW-DF2": [-0.66, 0.63, 7.7, 8.6, 9.2], "r²SCAN+rVV10": [-0.72, 0.57, 8.3, 9.0, 9.6], "optB88-vdW": [-0.61, 0.76, 6.3, 7.4, 8.1], "RPBE": [-0.7, 0.95, 4.3, 5.7, 6.7], "bonds_at_the_saddle": "C–H 1.59 Å", "log10_prefactor": 14.1}, {"step": "Rh(CH2CHCHCH2)(Cp)* → Rh(CH2CHCHCH2)Cp(g)", "rev-vdW-DF2": [2.83, 2.83, -12.5, -7.3, -3.7], "r²SCAN+rVV10": [3.29, 3.29, -17.4, -11.3, -7.1], "optB88-vdW": [2.8, 2.8, -12.2, -7.0, -3.4], "RPBE": [0.57, 0.57, 11.6, 12.6, 13.1], "log10_prefactor": 17.6}], "HI*": [{"step": "HI* → H* + I*", "note": "Its lowest proposed path had no saddle. Any further barrier is the height of a pose on that path over the lowest one.", "rev-vdW-DF2": [-2.03, 0.0, 13.0, 13.1, 13.1], "r²SCAN+rVV10": [-2.27, 0.0, 13.0, 13.1, 13.1], "optB88-vdW": [-1.93, 0.0, 13.0, 13.1, 13.1], "RPBE": [-1.83, 0.0, 13.0, 13.1, 13.1], "log10_prefactor": 13.1}, {"step": "HI* → HI(g)", "rev-vdW-DF2": [0.76, 0.76, 6.8, 8.0, 8.9], "r²SCAN+rVV10": [0.9, 0.9, 5.3, 6.9, 7.9], "optB88-vdW": [0.77, 0.77, 6.7, 8.0, 8.9], "RPBE": [0.15, 0.15, 13.0, 13.1, 13.1], "log10_prefactor": 14.7}], "H2*": [{"step": "H2* → 2 H*", "values": "as above"}, {"step": "H2* → H2(g)", "values": "as above"}], "CH2CHCHCH2*": [{"step": "CH2CHCHCH2* → CH2CHCCH2* + H*", "rev-vdW-DF2": [-0.04, 0.43, 9.8, 10.3, 10.7], "r²SCAN+rVV10": [-0.06, 0.43, 9.8, 10.3, 10.7], "optB88-vdW": [0.06, 0.53, 8.7, 9.5, 10.0], "RPBE": [0.1, 0.58, 8.2, 9.0, 9.6], "bonds_at_the_saddle": "C–H 1.61 Å", "log10_prefactor": 14.1}, {"step": "CH2CHCHCH2* → CH2CHCHCH* + H*", "rev-vdW-DF2": [-0.11, 0.5, 8.8, 9.5, 10.0], "r²SCAN+rVV10": [-0.14, 0.5, 8.7, 9.4, 9.9], "optB88-vdW": [-0.01, 0.6, 7.7, 8.6, 9.2], "RPBE": [0.05, 0.65, 7.2, 8.1, 8.8], "bonds_at_the_saddle": "C–H 1.59 Å", "log10_prefactor": 13.8}, {"step": "CH2CHCHCH2* → CH2CHCHCH2(g)", "rev-vdW-DF2": [2.32, 2.32, -6.1, -2.0, 1.0], "r²SCAN+rVV10": [2.73, 2.73, -10.5, -5.5, -2.1], "optB88-vdW": [2.23, 2.23, -5.2, -1.1, 1.7], "RPBE": [0.99, 0.99, 8.0, 9.7, 10.9], "log10_prefactor": 18.4}], "(Cp)*": [{"step": "(Cp)* → cyclo[CCHCHCHCH]* + H*", "rev-vdW-DF2": [0.69, 1.13, 2.8, 4.7, 6.0], "r²SCAN+rVV10": [0.66, 1.16, 2.6, 4.5, 5.9], "optB88-vdW": [0.74, 1.19, 2.3, 4.2, 5.6], "RPBE": [0.74, 1.19, 2.3, 4.2, 5.6], "bonds_at_the_saddle": "C–H 1.71 Å", "log10_prefactor": 14.7}, {"step": "(Cp)* → CHCHCHCHCH*", "values": "as above"}]}, "the_precursor_alone": {"about": "One dose and purge of the precursor on the clean face at 400 °C, in rev-vdW-DF2's simulation.", "gases_given_off_less_taken_up_per_nm2": {"H2(g)": 5.2, "Rh(CH2CHCHCH2)Cp(g)": -1.8, "CpH(g)": 0.04, "CH2CHCHCH2(g)": 0.021}, "left_on_each_nm2": {"CCHCHCHC*": 1.8, "CCHCHC*": 1.7}, "one_of_its_routes": "Rh(CH2CHCHCH2)Cp(g) → Rh(s) + CCHCHCHC* + CCHCHC* + 3 H2(g)", "steps": [{"step": "Rh(CH2CHCHCH2)Cp(g) → Rh(CH2CHCHCH2)(Cp)*", "values": "as above"}, {"step": "Rh(CH2CHCHCH2)(Cp)* → Rh(CH2CHCHCH2)* + (Cp)*", "values": "as above"}, {"step": "(Cp)* → CHCHCHCHCH*", "values": "as above"}, {"step": "Rh(CH2CHCHCH2)* → Rh(CH2CHCHCH)* + H*", "values": "as above"}, {"step": "Rh(CH2CHCHCH)* → Rh* + CH2CHCHCH*", "values": "as above"}, {"step": "CHCHCHCHCH* → CHCHCHCHC* + H*", "values": "as above"}, {"step": "CHCHCHCHC* → CCHCHCHC* + H*", "values": "as above"}, {"step": "CH2CHCHCH* → CH2CHCHC* + H*", "values": "as above"}, {"step": "CH2CHCHC* → CHCHCHC* + H*", "values": "as above"}, {"step": "CHCHCHC* → CCHCHC* + H*", "values": "as above"}, {"step": "2 H* → H2*, with no saddle by assumption", "times": "3", "values": "as above"}, {"step": "H2* → H2(g)", "times": "3", "values": "as above"}, {"step": "Rh* → Rh(s)", "values": "as above"}]}, "by_thermodynamics": {"about": "Each reactant's most favourable overall reaction by itself or with the film, whatever its rate, among the calculated solids and this network's gases, by rev-vdW-DF2's free energy at 300 °C.", "Rh(CH2CHCHCH2)Cp": {"reaction": "Rh(CH2CHCHCH2)Cp(g) → Rh(s) + 25/4 C(s) + 11/4 CH4(g)", "electronic energy, and free energy at 200, 300 and 400 °C with each gas at 1 bar, in eV": {"rev-vdW-DF2": [-4.74, -5.7, -5.88, -6.05], "r²SCAN+rVV10": [-4.87, -5.83, -6.01, -6.18], "optB88-vdW": [-4.88, -5.84, -6.02, -6.19], "RPBE": [-3.77, -4.73, -4.91, -5.08]}, "agreement": "The functionals agree on the sign at 300 °C, where they differ by up to 1.11 eV, or 19% of its mean size."}, "HI": {"reaction": "1/3 Rh(s) + HI(g) → 1/3 RhI3(s) + 1/2 H2(g)", "electronic energy, and free energy at 200, 300 and 400 °C with each gas at 1 bar, in eV": {"rev-vdW-DF2": [-0.74, -0.26, -0.17, -0.08], "r²SCAN+rVV10": [-0.83, -0.35, -0.25, -0.16], "optB88-vdW": [-0.85, -0.37, -0.28, -0.19], "RPBE": [-0.3, 0.19, 0.28, 0.37]}, "agreement": "The functionals disagree on the sign at 300 °C, where they differ by up to 0.56 eV, or 229% of its mean size."}, "H2": "none"}, "decomposition_in_the_gas": {"method": "Single points in Gaussian bases in our DFT code, on PBE0-D3(BJ) structures, for the single steps that a search with the learned potential OrbMol-v2 found likeliest. Saddles have transition-state theory's rates, and bonds that break without one a ceiling, from rejoining at every collision. The rates are for 10 Pa of the vapour in 100 Pa of N2, and are forward ones alone, so less is lost where the products rejoin. Surfaces, chains and routes of several steps aren't counted, and can be far faster. Against 5 measured rates of silanes' and aluminium alkyls' eliminations at high pressure, the rates were off by a mean factor of 18.1 in ωB97M-V, 19.8 in PBE0-D3(BJ) and 86.0 in r²SCAN-D4. As free-energy barriers, in ωB97M-V, 8 differences between them of over 0.2 eV (0.68 on average) were 29% off, and 100% had the right sign. So ωB97M-V missed our pass mark (tenfold, with differences under 50% off and 85% right in sign). No transition metal's rate was checked, nor the slowing at low pressure. These rates aren't in the simulation.", "Rh(CH2CHCHCH2)Cp": {"fastest_at_400_°C": "Rh(CH2CHCHCH2)Cp → RhCp + CH2CHCHCH2", "doubts": ["Some of these results are doubtful; see the notes after them."], "log10 of a ceiling on the calculated channels' forward rate per second at 200, 300 and 400 °C": {"ωB97M-V": [-13.3, -7.4, -3.3], "PBE0-D3(BJ)": [-15.5, -9.2, -4.9], "r²SCAN-D4": [-17.8, -11.2, -6.5], "ωB97M(2)": [-20.0, -13.0, -8.1], "CCSD(T)": [-18.4, -11.7, -6.9]}, "notes_on_the_results": {"doubts": ["The fastest channel, Rh(CH2CHCHCH2)Cp → RhCp + CH2CHCHCH2, needs a change of spin, so its real rate may be lower by many powers of ten.", "ωB97M-V's energy of Rh(CH2CHCHCH2)Cp → RhCp + CH2CHCHCH2 is 47 kJ/mol below CCSD(T)'s 361 (both electronic), so the main value is unsure."]}}, "HI": {"fastest_at_400_°C": "HI → H + I", "log10 of a ceiling on the calculated channels' forward rate per second at 200, 300 and 400 °C": {"ωB97M-V": [-24.1, -18.8, -15.0], "PBE0-D3(BJ)": [-24.3, -18.9, -15.1], "r²SCAN-D4": [-24.6, -19.2, -15.3], "ωB97M(2)": [-24.9, -19.4, -15.6], "CCSD(T)": [-25.1, -19.6, -15.7]}}, "H2": {"fastest_at_400_°C": "H2 → 2 H", "log10 of a ceiling on the calculated channels' forward rate per second at 200, 300 and 400 °C": {"ωB97M-V": [-39.8, -31.6, -25.8], "PBE0-D3(BJ)": [-38.0, -30.1, -24.5], "r²SCAN-D4": [-39.4, -31.3, -25.6], "ωB97M(2)": [-39.8, -31.6, -25.8], "CCSD(T)": [-40.2, -31.9, -26.1]}}}}, "simulated_growth": {"about": "Simulated every 25 °C. Growth is the metal's atoms a nm² in the last cycle, and counts from 0.15. It's unlimited, as in chemical vapour deposition, if it's over 30 or if a dose of the precursor by itself still deposits over a quarter as much after 200 to 1,900 s of it, on the shared steps, which lack any traps or routes that this cycle's add. That deposit may then still be changing, by tenfold or more. What one reactant deposits otherwise is named at about that share, and etching is a net loss of the metal. Such rates assume an endless supply of gas. Self-limited growth needn't be saturated, since the cycle may clear the residues that stop a reactant by itself. A window is where growth is self-limited, the metal's share of the deposit is within 9 at.% of the film's, the precursor doesn't go on depositing with its residues, and no foreign solid is named. One is named only if it's favoured at the end of every dose (in unlimited growth, of the precursor's), among the elements and the incomplete set of compounds, nearly all binary, that were calculated. The face also has to hold over one atom a nm² of each of its foreign elements, even if only in whole ligands, so a solid may be favoured within a window too. Of several, the one that gains most for each of its atoms is named, though another may be more stable. Wherever growth passed those tests as self-limited, up to five cycles were also run with the precursor's dose 100 times as long, and likewise with that of any co-reactant with Al or Zn. The precursor's part of a deposit is its metal, and that co-reactant's is all the rest. Unless that part was then under 4.5 atoms a nm², or under 7.5 times the usual growth, whole runs followed with the dose 10 and 100 times as long, and one that swings gives its mean. A rise from one length to the next is steep if each usual dose's length adds over 0.15 atoms a nm², and over a quarter of the usual growth. Growth doesn't count as self-limited where that part passes 45 atoms a nm² (80 for the precursor on a metal, with a co-reactant of Si or B, or with one of Al or Zn where the precursor alone deposits under 0.15) with or after a steep rise, even if it then levels off. Where the hundredfold dose gave under 45, but over 13.5 and over 22.5 times the usual growth, a dose 1,000 times as long was run too, which counts only if its own rise is steep. All those runs start from the clean face, which a longer dose can poison sooner, so a rise can be missed. The amounts are given up to 400 °C, and not for the further runs. All four functionals put every checked deposition from a halide, a carbonyl or RuO4 too far uphill, by about half of its enthalpy's mean size, so a lack of growth, or etching, may be false even where they agree.", "doubt": "As the precursor lands, a ligand already lets go of much of its hold on the metal, so its binding includes that, and its first barriers aren't those of the whole molecule. Whether a search finds such a form is partly chance, and can make similar precursors' binding differ by over 2 eV. The precursor's carbon has no sink in the model's main runs, so any that stays shuts the face, and limits the growth by assumption. A lack of deposition by the precursor alone, or a window's upper end, is therefore no sign that it's stable. In the other limit, if its carbon can also become graphite with no barrier, which may be too easy, the precursor alone first goes on depositing at 450 °C in rev-vdW-DF2. Only bare C atoms and chains become graphite, so any other fragments can jam the face, and delay that by over 100 K. ", "rev-vdW-DF2": {"°C": [100, 150, 200, 250, 300, 350, 400], "Rh in a cycle": [0, 0.099, 0.21, 0.69, 1.7, 1.8, 1.8], "Rh from the precursor alone, with no sink for its carbon": [0, 0, 0, 0, 0, 0, 0.0073], "Rh from the precursor alone, if its residues can form solids, and its carbon graphite, with no barrier": [0, 0, 0, 0, 0.0086, 0, 0], "still_changing_in_the_last_cycle": "50 to 75 and 150 °C", "earlier_cycles_that_did_grow_where_the_last_doesn't,_if_ten_or_more": {"50 °C": 92, "75 °C": 24, "100 °C": 18, "150 °C": 45}, "C left in broken ligands by its first dose": [12, 13, 14, 15, 15, 16, 16], "at_100_°C_where_the_cycles_give_no_growth": {"left_on_each_nm2": {"I*": 7.0, "CHCHC*": 5.3, "H*": 0.14}, "most_limiting_step": "None was confirmed. Making Rh(CH2CHCHCH2)(Cp)* → Rh(CH2CHCCH2)(Cp)* + H* ten times faster both ways raises the growth a few cycles later from 0.00068 to 0.0013, the most of 18 tried that pile up no residue, but that gain fades. Over the last 20 of 200 more cycles the mean growth is 2.7e-05 with that haste, and 2.5e-05 without. No other step was followed so long."}}, "r²SCAN+rVV10": {"°C": [100, 150, 200, 250, 300, 350, 400], "Rh in a cycle": [0, 0.33, 0.47, 2.6, 2.6, 2.2, 2.0], "Rh from the precursor alone, with no sink for its carbon": [0, 0, 0, 0, 0, 0, 0], "Rh from the precursor alone, if its residues can form solids, and its carbon graphite, with no barrier": [0, 0, 0, 0, 0.011, 0, 0], "still_changing_in_the_last_cycle": "75, 150 and 200 °C", "earlier_cycles_that_did_grow_where_the_last_doesn't,_if_ten_or_more": {"75 °C": 94}, "C left in broken ligands by its first dose": [15, 15, 15, 16, 17, 17, 18]}, "optB88-vdW": {"°C": [100, 150, 200, 250, 300, 350, 400], "Rh in a cycle": [0.1, 0.18, 0.22, 0.26, 1.6, 1.8, 1.7], "Rh from the precursor alone, with no sink for its carbon": [0.015, 0, 0, 0, 0, 0, 0.0091], "Rh from the precursor alone, if its residues can form solids, and its carbon graphite, with no barrier": [0.015, 0, 0, 0, 0.0079, 0, 0], "earlier_cycles_that_did_grow_where_the_last_doesn't,_if_ten_or_more": {"125 °C": 10}, "C left in broken ligands by its first dose": [7.2, 12, 13, 14, 14, 14, 14], "at_125_°C_where_the_cycles_give_no_growth": {"left_on_each_nm2": {"I*": 7.0, "CCHCHCHC*": 2.0, "CHCHC*": 1.3, "Rh(cyclo[CCHCHCHCH])(CH2CHCHCH2)*": 0.056}}}, "RPBE": {"outcomes": {"50 to 75 °C": "self-limited growth", "100 to 300 °C": "no growth of Rh, with solid C favoured", "325 to 425 °C": "self-limited growth, with solid C favoured", "450 to 650 °C": "self-limited growth"}, "°C": [100, 150, 200, 250, 300, 350, 400], "Rh in a cycle": [0.042, 0.0067, 0, 0.018, 0.14, 0.41, 0.54], "Rh from the precursor alone, with no sink for its carbon": [0, 0, 0, 0, 0, 0, 0], "Rh from the precursor alone, if its residues can form solids, and its carbon graphite, with no barrier": [0, 0, 0, 0.0086, 0, 0.059, 1.7], "still_changing_in_the_last_cycle": "100 °C", "earlier_cycles_that_did_grow_where_the_last_doesn't,_if_ten_or_more": {"100 °C": 43}, "C left in broken ligands by its first dose": [4.3, 8.5, 9.8, 11, 10, 8.9, 7.5]}, "rev-vdW-DF2, if every adsorbate crowds every other": {"50 to 125 °C": "no growth of Rh", "150 to 200 °C": "no growth of Rh, with solid C favoured", "225 to 300 °C": "self-limited growth, with solid C favoured", "325 to 600 °C": "self-limited growth", "625 to 650 °C": "unlimited growth, with solid C favoured"}, "rev-vdW-DF2, if a metal atom can join or leave the film with one halogen, as at a kink": {"50 to 100 °C": "no growth of Rh", "125 °C": "self-limited growth, with solid C favoured", "150 °C": "no growth of Rh", "175 °C": "self-limited growth", "200 to 275 °C": "self-limited growth, with solid C favoured", "300 to 600 °C": "self-limited growth", "625 to 650 °C": "unlimited growth, with solid C favoured"}}, "one_simulated_cycle": {"about": "Cycle 3 of rev-vdW-DF2's simulation at 350 °C, on each nm². Only the largest amounts are given.", "doses": [{"dose": "Rh(CH2CHCHCH2)Cp", "gases_given_off_less_taken_up": {"H2(g)": 5.2, "Rh(CH2CHCHCH2)Cp(g)": -1.8, "CpH(g)": 0.16, "CH2CHCHCH2(g)": 0.018}, "left_after_its_purge": {"I*": 4.3, "CCHCHC*": 1.8, "CCHCHCHC*": 1.6}}, {"dose": "HI", "gases_given_off_less_taken_up": {"HI(g)": -41000, "H2(g)": 21000, "I2(g)": 21000, "I(g)": 3.1, "C2H2(g)": 0.15}, "left_after_its_purge": {"I*": 6.6, "CCHCHCHC*": 1.9, "CCHCHC*": 1.4}}, {"dose": "H2", "gases_given_off_less_taken_up": {"H2(g)": -26, "CH4(g)": 14, "HI(g)": 2.4, "C2H4(g)": 0.24, "CpH(g)": 0.077, "CH2CHCHCH2(g)": 0.03}, "left_after_its_purge": {"I*": 4.3}}]}, "simulated_window_up_to_400_°C": {"rev-vdW-DF2": "175 and 300 to 400 °C", "r²SCAN+rVV10": "150 to 400 °C", "optB88-vdW": "325 to 400 °C", "RPBE": "50 to 75 °C", "agreement": "All have one, but no temperature is in all of them.", "rev-vdW-DF2, if every adsorbate crowds every other": "325 to 400 °C", "rev-vdW-DF2, if a metal atom can join or leave the film with one halogen, as at a kink": "175 and 300 to 400 °C", "what the precursor's own deposition leaves of each window if its carbon can also become graphite with no barrier": {"rev-vdW-DF2": "175 and 300 to 400 °C", "r²SCAN+rVV10": "150 to 400 °C", "optB88-vdW": "325 to 400 °C", "RPBE": "50 to 75 °C"}, "caveat": "Within rev-vdW-DF2's window, a long dose of the precursor by itself favours solid C. It might go on decomposing on that solid, which the model can't show, so a real window may end far lower.", "solids_within_a_cycle": "At 350 °C rev-vdW-DF2 favours solid C after Rh(CH2CHCHCH2)Cp, by 0.97 eV an atom; and C after HI, by 0.84 eV an atom. The model keeps such atoms on top, for another dose to remove, so a real film may be less pure, or that solid.", "self-limited growth, without the window's other conditions": {"rev-vdW-DF2": "125 and 175 to 400 °C", "r²SCAN+rVV10": "50 and 150 to 400 °C", "optB88-vdW": "150 to 400 °C", "RPBE": "50 to 75 and 325 to 400 °C"}}}